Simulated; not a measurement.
{"formula": "Ba3Hf2O7", "space_group": "I4/mmm", "property": "point defect", "of": {"defect": "K on Ba's site", "site": ["Ba", "4e", 0, 0, 0.1861]}, "method": {"name": "r²SCAN supercell at one k-point, searched from several starting structures in PBEsol, relaxed in VASP, given its energies by single points in our DFT code, corrected for its size, and set against HSE06's band edges", "program": "VASP 6.6.1 for the supercells' structures, with our DFT code for their energies, our DFT code for the band edges and the permittivity, and pydefect 0.10.1 for the correction", "known_error": "Twenty-four acceptors' levels were 0.26 eV from measured ones on average, and mostly too deep, and localised holes were up to 0.8 eV too deep; formation energies were 0.5 eV off for Schottky and Frenkel pairs, nearly all in halides, and a like calculation of neutral oxygen vacancies was 0.8 eV off. All those tests but the oxygen vacancies' had VASP's energies for the supercells, and not our DFT code's. The cells weren't relaxed again in our DFT code, which would usually change the energies only slightly. A capture's relaxation and emission peak are more sensitive to that."}, "notes": ["Charges from +1 to −1 were calculated, in a supercell of 108 atoms whose images lie 12.5 Å apart. There, at one mean-value k-point, away from Γ, VASP relaxed eleven defect structures with PBEsol, and then, with r²SCAN, the best at each charge that the defect held. A relaxation stops, often at its first step in the second functional, once it is predicted to gain under 4 meV more in the first or 8 meV in the second, and that gain is counted. One that runs out of steps may have up to 50 meV left. The size correction (after Kumagai and Oba) uses a static permittivity of 22 to 34 by axis. Of two sites it is on the one that is lowest at a charge of −1, by 0.24 eV in PBEsol. Its other charges were started only there, and on another site its levels may differ.", "The remaining notes are on the crystal's structure and ground state.", "The gap in r²SCAN is typically 20 to 30% too narrow, by our tests."], "caution": "Some of these results are doubtful; see the notes after them.", "structure": {"cell": {"a": 4.174, "c": 21.815}, "sites": [["Ba", "2a", 0, 0, 0], ["Ba", "4e", 0, 0, 0.1861], ["Hf", "4e", 0, 0, 0.4032], ["O", "2b", 0, 0, 0.5], ["O", "4e", 0, 0, 0.3078], ["O", "8g", 0, 0.5, 0.0958]], "relaxed_in": "r²SCAN", "starting_structure": "a calculated one from the Materials Project"}, "values": {"host_band_gap_eV": 5.19, "stable_charges": null, "transition_levels": [{"charges": "+1/0", "above_valence_band_eV": null, "below_conduction_band_eV": null}, {"charges": "0/-1", "above_valence_band_eV": null, "below_conduction_band_eV": null}], "formation_energy_with_fermi_level_at_valence_band_top_eV": {"+1": null, "0": 1.13, "-1": 1.97}, "formation_energy_with_fermi_level_in_mid_gap_eV": -0.63, "growth_for_these_energies": {"favours_the_defect": "most", "chemical_potentials_from_elements_at_0_K_eV": {"K": -1.43, "Ba": -4.6}, "in_equilibrium_with": ["O₂ gas at 1000 K and 1 bar", "solid Ba₄Hf₃O₁₀ from the Materials Project", "solid K₄HfO₄ from the Materials Project"]}, "unpaired_electrons": {"+1": null, "0": 1, "-1": 0}, "capture_of_a_carrier": {"charge_before": 0, "captures": "electron", "zero_phonon_line_eV": 4.35, "relaxation_energy_eV": 1.05, "mean_phonon_energy_meV": 45, "huang_rhys_factor": 23.3, "classical_barrier_to_nonradiative_capture_eV": 2.58, "emission_peak_if_radiative_eV": 3.3, "emission_width_at_300_K_eV": 0.61}}, "ground_state": {"method": "r²SCAN", "program": "our DFT code", "energy_above_hull_meV_per_atom": 0, "magnetic_order": "none"}, "notes_on_the_results": {"notes": ["Aligned by the mean electrostatic potential, HSE06's valence-band top lies 0.71 eV below r²SCAN's, and its conduction-band bottom 0.33 eV above r²SCAN's, whose gap is 4.14 eV with the supercell's settings. These values leave out spin–orbit coupling, which narrows the ground state's gap by 0.04 eV. Unless it is said below, a deep level stays put while those edges move, so its depth changes by that edge's shift.", "The formation energies and levels are from single points in our DFT code with r²SCAN, at the same k-point, on the structures that VASP relaxed: the perfect cell's and the defect's at charges of +1 and −1, and also as the trapped hole distorts it. The elements' energies are our DFT code's too, as the chemical potentials are. The structures, the spins, the orbitals that decide which states count and the relaxation that follows a capture are VASP's. So are r²SCAN's own gap and band edges above, and the energy by which the perfect crystal traps a carrier, which therefore compares only roughly with the energies here.", "The level (+1/0) isn't settled, since if the localised hole comes out too deep, it comes out too near the valence band. At the level (0/−1) the hole is localised on a single O (one with 4 Ba, 1 Hf and 1 K neighbours). Its energy is taken from the orbital that it empties, in the distorted cell with that orbital filled, since r²SCAN would spread it out, and moves with the valence-band top from r²SCAN to HSE06.", "At a charge of −1, it has 9 O at 2.71 to 3.09 Å, where Ba had 9 O at 2.66 to 2.95 Å. At a charge of +1, it has 9 O at 2.85 to 3.27 Å and 1 Hf at 3.47 Å, where Ba had 9 O at 2.66 to 2.95 Å and 1 Hf at 3.54 Å, and one O atom has moved 1.1 Å off its site, and two O have formed a bond of 1.54 Å. At a charge of 0 the defect has the localised hole. 78% of its orbital is on one O, with 7% on another O nearby. The first O's bond to Hf, of 2.03 Å, lengthens by 0.17 Å, its bond to K, of 2.71 Å, lengthens by 0.02 Å, and its 4 bonds to Ba, of 2.89 to 2.95 Å, lengthen by between 0.05 and 0.12 Å. Farther out, two O at 2.93 Å move most, by 0.16 Å.", "At a charge of 0 the defect can capture an electron from the conduction-band bottom, which frees 4.35 eV. The atoms then move, by 3.1 amu^½ Å in mass-weighted distance, and give 1.05 eV to phonons, so the emission peaks at 3.30 eV. Of that relaxation, 0.31 eV is the correction for the cell's size, mostly for the ions' polarisation beyond it. The motion and its forces are only those within the cell. By the forces that set off that motion, the phonons' mean energy is 45 meV, and so the Huang–Rhys factor is 23. That makes the band 0.51 eV wide at half its height in the cold, and 0.61 eV at 300 K. The two states' parabolas cross 2.6 eV up, which is the classical barrier to capture without light. Any error in HSE06's gap passes into these energies. Stiff modes rule the phonons' mean energy, so the Huang–Rhys factor is a lower bound. In our tests in GaN, this method's emission peaks were 0.15 to 0.9 eV too low.", "By this method a hole also traps itself in the perfect crystal, by 0.48 eV, so no more than the rest of its depth binds it to the defect.", "O₂ is taken as no richer than at 1000 K and 1 bar, and all else is at 0 K. With the Fermi level less than 3.22 eV below the conduction-band bottom its energy is below zero, so it would form until it had pushed the Fermi level back.", "The charge 0 is stable by only 0.25 eV, which is within this method's error, so it may not be stable at all. This K has no valence electron left to give once the defect's charge is −1, so at +1 the further holes are on the host's atoms. Only the nearest neighbours are listed, so longer bonds may be left out. HSE06 often makes so wide a gap too narrow, by a few tenths of an eV or, in the widest, by over 2 eV, so levels may lie further from one edge or both than is given, and one just inside the true gap may be missed. The edges' error also passes into the formation energies of charged states, and of those with a shallow or localised carrier.", "With two or more holes, this defect may have a lower structure than the search found, since two O atoms can then bond, and not every pair was tried. So the values that this is likeliest to change aren't given, and the others are for the structures that were found."]}, "run_times": {"this_property": ["Our DFT code, r²SCAN single point, 5 runs: from 14 s (12 atoms, 64 k-points) to 2.0 min (108 atoms, 1 k-point) on 4 vCPUs, summing to 5.5 min.", "Our DFT code, HSE06 single point with band energies (12 atoms, 25 k-points, bands at 5 k-points): 24 s on 16 vCPUs (AMD EPYC).", "Our DFT code, r²SCAN single point with band energies (12 atoms, 147 k-points, bands at 4 k-points): 14 s on 4 vCPUs (Intel Xeon Platinum 8488C).", "Our DFT code, r²SCAN DFPT Γ-point phonons, permittivity and Born charges with their ground state (12 atoms, 64 k-points, further k-points of its own for the field's response): 27 s on 16 vCPUs (Intel Xeon).", "pydefect, finite-size charge corrections, 19 runs: 2 to 4 s each on 4 vCPUs, summing to 47 s.", "Our DFT code, r²SCAN single point with band energies (12 atoms, 147 k-points, bands at 19 k-points): 28 s on 4 vCPUs (Intel Xeon).", "Its runs, timed or not, include those on the perfect crystal, and any on an element, but not those behind its hull of competing phases."]}}